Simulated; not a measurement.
{"formula": "ScIr", "space_group": "Pm-3m", "property": "relaxed structure and ground state", "method": {"name": "PBEsol", "program": "VASP 6.6.1", "in_general": "The crystal is relaxed with density functional theory in VASP, a plane-wave PAW code, using PBEsol, a GGA functional, with spin. DFT starts from a learned potential's guess (PET-MAD or PET-OMat) where that lies near the starting structure, and from the starting structure too where the guess goes far. A few collinear magnetic orders are tried wherever a moment survives, and the relaxation keeps the starting symmetry unless such an order lowers it. All this is at 0 K, for perfectly ordered crystals, without zero-point energy, spin–orbit coupling, a Hubbard U or long-range dispersion forces. VASP gives the energies, forces and stresses, and our own optimiser moves the atoms and the cell, with the stress corrected for the finite cutoff."}, "values": {"volume_Å3_per_atom": 16.21, "density_g_per_cm3": 12.15, "formation_energy_eV_per_atom": -1.009, "band_gap_eV": 0.0, "magnetic_order": "none"}, "structure": {"cell": {"a": 3.189}, "sites": [["Sc", "1a", 0, 0, 0], ["Ir", "1b", 0.5, 0.5, 0.5]], "relaxed_in": "PBEsol", "starting_structure": "a measured one from the Crystallography Open Database", "before_relaxation": {"space_group": "Pm-3m", "cell": {"a": 3.206}, "sites": [["Sc", "1a", 0, 0, 0], ["Ir", "1b", 0.5, 0.5, 0.5]]}}, "measured": ["Measured at an unlisted temperature: a = 3.206 Å (Transactions of the Metallurgical Society of AIME 224, 1082, 1962; COD 1537629). The relaxed volume is 1.6% smaller."], "notes_on_the_results": {"notes": ["Relaxed ScIr: space group Pm-3m, 2 atoms in the primitive cell, 16.21 Å³ per atom, 12.15 g/cm³", "Neighbours: Sc has 8 Ir at 2.76 Å and 6 Sc at 3.19 Å. Ir has 8 Sc at 2.76 Å and 6 Ir at 3.19 Å.", "Formation energy: −1.009 eV per atom, from hcp Sc (space group P6_3/mmc) and fcc Ir (space group Fm-3m).", "Magnetism: no moments. No lower state came from starting with parallel spins.", "Band gap (PBEsol): none, as the valence and conduction bands overlap, by at least 0.61 eV. The density of states at the Fermi level, averaged over about 0.1 eV, is 0.22 per eV per atom."]}, "run_times": {"this_calculation": ["VASP, PBEsol single point, 3 runs (2 atoms, light settings): from 7 s (1,372 k-points) to 17 s (128 k-points, spin-polarised) on 16 vCPUs (AMD EPYC), summing to 36 s.", "The learned potential PET-OMat, finite-difference Hessian to precondition DFT's relaxation, 2 runs (2 atoms): 4 s each on 4 vCPUs (AMD EPYC).", "VASP, PBEsol relaxation, 2 runs (2 atoms, 3 steps): 21 s (1,372 k-points) and 33 s (3,456 k-points) on 16 vCPUs (AMD EPYC).", "VASP, PBEsol single point with band energies (2 atoms, 1,372 k-points, bands at 521 k-points): 23 s on 16 vCPUs (AMD EPYC).", "Together these used 31 vCPU-minutes."]}}